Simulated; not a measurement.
{"formula": "ZrCr2", "space_group": "Fd-3m", "property": "relaxed structure and ground state", "method": {"name": "PBE", "program": "dft", "in_general": "The crystal is relaxed with density functional theory in a plane-wave PAW code, using PBE, a GGA functional, with spin. DFT starts from a learned potential's guess (PET-MAD or PET-OMat) where that lies near the starting structure, and from the starting structure too where the guess goes far. A few collinear magnetic orders are tried wherever a moment survives, and the relaxation keeps the starting symmetry unless such an order lowers it. All this is at 0 K, for perfectly ordered crystals, without zero-point energy, spin–orbit coupling, a Hubbard U or long-range dispersion forces."}, "structure": {"origin_choice": 2, "cell": {"a": 7.136}, "sites": [["Zr", "8a", 0.125, 0.125, 0.125], ["Cr", "16d", 0.5, 0.5, 0.5]], "relaxed_in": "PBE", "starting_structure": "a measured one from the Crystallography Open Database", "before_relaxation": {"space_group": "Fd-3m", "origin_choice": 2, "cell": {"a": 7.215}, "sites": [["Zr", "8a", 0.125, 0.125, 0.125], ["Cr", "16d", 0.5, 0.5, 0.5]]}}, "values": {"volume_Å3_per_atom": 15.14, "density_g_per_cm3": 7.14, "formation_energy_eV_per_atom": -0.039, "band_gap_eV": 0.0, "magnetic_order": "none"}, "measured": ["Measured at an unlisted temperature: a = 7.215 Å (Doklady Akademii Nauk SSSR 161, 1378, 1965; COD 1524738). The relaxed volume is 3.2% smaller."], "notes_on_the_results": {"notes": ["Relaxed ZrCr₂: space group Fd-3m, 6 atoms in the primitive cell, 15.14 Å³ per atom, 7.14 g/cm³", "Neighbours: Zr has 12 Cr at 2.96 Å and 4 Zr at 3.09 Å. Cr has 6 Cr at 2.52 Å and 6 Zr at 2.96 Å [icosahedron].", "Formation energy: −0.039 eV per atom, from hcp Zr (space group P6_3/mmc) and antiferromagnetic bcc Cr (space group Im-3m).", "Magnetism: no moments. No lower state came from starting with parallel or opposed spins.", "Band gap (PBE): none, so it is a metal. The density of states at the Fermi level, averaged over about 0.1 eV, is 0.61 per eV per atom."]}, "run_times": {"this_calculation": ["PBE single point, 18 runs: from 4 s (6 atoms, 5×5×5 k-mesh, spin-polarised) to 76 s (12 atoms, 256 k-points, spin-polarised, light settings) on 4 vCPUs (Intel Xeon), summing to 6.9 min.", "PBE relaxation (6 atoms, 432 k-points, 5 steps): 6 s on 4 vCPUs (Intel Xeon).", "PBE single point with band energies (6 atoms, 8×8×8 k-mesh, bands at 96 k-points): 14 s on 4 vCPUs (Intel Xeon).", "Together these used 29 vCPU-minutes."]}}